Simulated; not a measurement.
{"formula": "SrLaNb2O8", "space_group": "I-4", "property": "magnetic ground state among collinear orders", "method": {"name": "r²SCAN", "program": "dft", "known_error": "On oxides and halides that come out as metals without a U in our tests, it told rightly whether a magnet has a net moment or is an antiferromagnet in 25 of 44, and gave moments to 32 of 38 that have no magnetic order. Its competing phases and elements may have used any of our builds. Put on one zero, their energies agreed within 0.13 meV per atom in nine of ten, but about one magnetic run in fifty ended in another state."}, "notes": ["The moments are spins alone, and a site's is that within a sphere whose radius is about 0.4 of its atom's shortest bond.", "A label such as O1 counts that element's sites, in the structure's order.", "r²SCAN can give a metal moments that are too large, or that the real one lacks, and can choose the wrong order."], "caution": "Some of these results are doubtful; see the notes after them.", "values": {"magnetic_order": "ferromagnetic", "kind_of_order_is_decided_in_this_method": false, "net_moment_μB_per_formula_unit": 1.0, "magnetisation_T": 0.068, "site_moments_μB": {"O1": 0.12, "O2": 0.12}, "spin_polarisation_at_fermi_level_percent": -100, "whole_band_gap_of_the_insulating_spin_eV": 5.05, "list_of_orders": [{"order": "parallel spins", "energy_meV_per_magnetic_atom": 0}, {"order": "no moments", "energy_meV_per_magnetic_atom": 8.5}]}, "structure": {"cell": {"a": 5.439, "c": 11.588}, "sites": [["Sr", "2a", 0, 0, 0], ["La", "2c", 0, 0.5, 0.25], ["Nb", "2b", 0, 0, 0.5], ["Nb", "2d", 0, 0.5, 0.75], ["O", "8g", 0.1598, 0.2361, 0.4104], ["O", "8g", 0.1688, 0.7356, 0.836]], "relaxed_in": "r²SCAN", "starting_structure": "a calculated one from the Alexandria database"}, "ground_state": {"method": "r²SCAN", "program": "dft", "energy_above_hull_meV_per_atom": 119}, "notes_on_the_results": {"notes": ["By their coarse meshes of k-points, the list's energies can be several meV off.", "The polarisation is averaged over about 0.1 eV, and is negative since it favours the minority spin.", "The magnetic order is undecided, since a rougher run with opposed spins, which are slight within the atomic spheres, ended near or below parallel spins and wasn't followed up. The values are for the lowest of the other states.", "No state is clearly lower than this one, of those found from six collinear starts. The list's distances and energies, per O, are from rougher runs with fewer k-points, on the structure relaxed from parallel spins. With the full k-points, and relaxed only where that promised a gain, the best other state lies 8.3 meV per O higher. One rougher run, whose opposed spins are slight within the atomic spheres, ended 3.1 meV per O above parallel spins, and isn't counted among the other states. So parallel spins may lead by less or not at all.", "The ground state's Fermi level lies about 0.2 eV below a gap of about 4.6 eV, with 1 hole between them for every 12 atoms. It is a half-metal, with its gap in the majority spin. The crystal's carriers and moments are those of holes in its anions' p bands. A functional without exact exchange spreads such holes too far, and so can a hybrid on the same symmetric structure. A real crystal would probably trap them, on single anions or in bonds between two, and not be a magnetic metal."]}}